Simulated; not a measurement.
{"formula": "Cs2KNpF6", "space_group": "R-3m", "property": "refractive index and optical absorption", "method": {"name": "r²SCAN by independent particles, moved to HSE06's gap, without excitons, local fields, phonons or spin–orbit coupling", "program": "dft", "known_error": "We have no test on magnets, and in our tests on 54 other crystals with direct gaps over 1.2 eV, it missed the refractive index measured below the gap by 3% on average."}, "notes": ["In a magnet one shift for all transitions is crude, and those within an ion's own shell, which colour many such crystals, are missing. With Np, spin–orbit coupling could lower the edge by anything from almost nothing to about 1.2 eV, and no value from this spectrum is corrected for that. If p, d or f levels of Np form a band edge, spin–orbit coupling mixes them, which can brighten a weak or forbidden transition, though not one that parity forbids, and can shrink the spread between polarisations. r²SCAN misplaces the f levels of Np, so the transitions from or to them are unreliable.", "Spin–orbit coupling, which is left out, splits a partly filled f shell, and may change the gap and this spectrum markedly.", "The onsets share the error of HSE06's gap. We have no test on such magnets, and in our tests on four magnetic dioxides of actinides HSE06 missed the measured gap by 0.3 eV on average.", "The remaining notes are on the crystal's structure and ground state.", "A partly filled 5f shell has several states in r²SCAN, and a calculation can end in one that is up to 0.1 eV per atom above the lowest, with another gap and another ranking of the magnetic orders. An order of the 5f electrons can distort a crystal far more here than it really does: in our tests it strained a cubic one by 3.5%.", "The ground state's moments on neptunium are the spins alone, without the orbital moments that spin–orbit coupling brings. The real moments on neptunium, and their order, may be quite different, or they may vanish.", "r²SCAN puts the filled 5f levels of neptunium too high and the empty ones too low, so the real gap may be much wider than r²SCAN's, as it was by 1.5 to 2 eV in our tests of three dioxides.", "With spin–orbit coupling a gap in r²SCAN is usually too narrow, so it needn't be nearer the real one than the gap without.", "r²SCAN can choose the wrong magnetic order, or give one to a crystal that really has none."], "caution": "The crystal's structure or ground state is in some doubt; see the notes after the results.", "values": {"refractive_index_at_long_wavelengths": 1.5, "electronic_permittivity": 2.26, "refractive_index_at_589_nm": 1.52, "refractive_index_at_589_nm_by_polarisation": {"across c": 1.53, "along c": 1.5}, "birefringence_at_long_wavelengths": 0.019, "birefringence_at_589_nm": 0.023, "abbe_number": null, "onset_of_direct_absorption_at_1_per_μm_eV": 4.05, "onset_above_band_gap_eV": 1.53, "onset_of_direct_absorption_at_10_per_μm_eV": 4.59, "direct_absorption_at_589_nm_per_μm": 0, "efficiency_of_an_ideal_solar_cell_0.5_μm_thick_by_direct_absorption_percent": 1.6}, "structure": {"cell": {"a": 6.861, "c": 16.786}, "sites": [["Cs", "6c", 0, 0, 0.2385], ["K", "3a", 0, 0, 0], ["Np", "3b", 0, 0, 0.5], ["F", "18h", 0.1641, 0.8359, 0.5728]], "relaxed_in": "r²SCAN", "starting_structure": "a calculated one from the Alexandria database"}, "ground_state": {"method": "r²SCAN", "program": "dft", "energy_above_hull_meV_per_atom": 24, "magnetic_order": "ferromagnetic", "kind_of_order_is_decided_in_this_method": false}, "notes_on_the_results": {"notes": ["Every transition is moved up by 1.26 eV, which makes the least direct gap 2.53 eV, as in HSE06. That is also its band gap, to within 0.02 eV.", "The transition across r²SCAN's least direct gap, at Γ, is weak: its Kane energy 2|p|²/m is 0.03 eV, as a mean over polarisations (0.04 across c and 0.00 along c). That is summed over the 2 transitions within about 0.03 eV of the lowest. No transition at that point up to 3.0 eV higher has a mean Kane energy of 1 eV.", "Direct absorption that is under 1 per μm, but can still matter in a thick piece, begins at the least direct gap of 2.53 eV.", "Some polarisation reaches 1 per μm at 3.91 eV, and at 4.29 eV all of them do, a spread of 0.38 eV. By axis, it is first reached at 4.29 eV across c and 3.91 eV along c.", "Up to 10 eV, the mean ε₂, smoothed by 0.1 eV, has peaks of 0.78 at 4.8 eV and 0.84 at 9.4 eV.", "The mean index rises by 0.0159 from 656 to 486 nm, for an Abbe number of 32.7, which doesn't count, since the crystal absorbs at or near those wavelengths.", "Sunlight (AM1.5G) offers 5.9 mA/cm² above the band gap of 2.52 eV, of which a film 500 nm thick on a mirror, with no reflection at its front, absorbs 0.8. With only the radiative loss of a perfect absorber with that gap, a film's efficiency would be 1.6%.", "The remaining notes are on the crystal's structure and ground state.", "The crystal's relaxation began in space group Fm-3m with 10 atoms in the primitive cell, and didn't keep that symmetry.", "The magnetic order is undecided, since the lowest states are too close to rank with confidence.", "The gap depends on the order: in r²SCAN and on the same k-points, another state, with opposed spins and no net moment, has a gap that is 0.06 eV wider."]}, "run_times": {"this_property": ["HSE06 single point with band energies, 2 runs (10 atoms, 3×3×3 k-mesh, bands at 3 k-points, spin-polarised): 1.7 to 1.8 min each on 16 vCPUs (AMD EPYC).", "PBEsol+U single point, 2 runs (10 atoms, 16 k-points, spin-polarised): 8 to 9 s each on 4 vCPUs (Intel Xeon).", "PBEsol+U search for the lowest filling of the orbitals (10 atoms, 16 k-points, spin-polarised, light settings): 8 s on 4 vCPUs (Intel Xeon).", "r²SCAN single point with independent-particle optics, 2 runs (10 atoms, 6×6×6 k-mesh, spin-polarised): 99 s (1 k-point for the optics, 28 empty bands) and 13 min (55 empty bands, k·p interpolation between the k-points) on 4 vCPUs (Intel Xeon).", "Together these used 1.9 vCPU-hours."]}}